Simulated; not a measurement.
{"step": "Al(CH3)3F* → Al(CH3)2F* + CH3*", "face": "D0₂₃-ZrAl₃(110)", "about": "Part of a network of reactions for the thermal atomic layer deposition of ZrAl3 on itself. The slab was cut from the crystal at rev-vdW-DF2's lattice (a = 4.007, c = 17.296 Å), and is 8.6 Å thick, with its lowest 57% of atoms held and Al outermost. In rev-vdW-DF2 it had the lowest surface energy of 26 endings of 5 low-index faces that aren't polar, each in its smallest cell, at chemical potentials midway between those of the film's equilibria with its two neighbouring solids. In rev-vdW-DF2's tests of this slab with Cl, CO and an adatom, a finer k-mesh than the energies' moved an energy of adsorption by up to 0.03 eV (1.9%), a wider cell (where the site was the same) by 0.01 eV (0.7%), and more held layers by 0.05 eV (3.6%), where the percentages are of those energies' mean size. The film is taken to be this form of the crystal, though it may grow in another, or be amorphous.", "method": "Plane-wave PAW DFT in our DFT code. rev-vdW-DF2 made the structures and vibrations, from starts that learned potentials proposed, and r²SCAN+rVV10, optB88-vdW and RPBE are single points on those structures. optB88-vdW is close kin to rev-vdW-DF2, so their agreement shows little, and RPBE has no dispersion, so it binds large fragments too weakly. A star marks what is adsorbed. Each fragment is alone in its cell on a clean face, where a film that grows is crowded and rough. Energies are electronic, with no zero-point energy unless they say so. The slab is Al66Zr18, with its lowest 48 atoms held, in a cell of 1.47 nm² by 27.5 Å, with a dipole correction. Its k-mesh is 2×2 shifted for structures and 3×3 shifted for energies, which are extrapolated from a Gaussian smearing of 0.2 eV. Each energy had a search for lower electronic states. rev-vdW-DF2's also tested for a magnet, and the other methods have spin only where it found one. Wavenumbers are with the slab held still, so by the reduced mass the stretch of a bond to one of its atoms is too low, by up to about half where that atom is much the lighter. Reactants and products are each at their lowest found, and apart, from runs that aren't among those timed here. Atoms count as bonded within 1.22 times the sum of their covalent radii plus 0.1 Å, and hollows of different stacking aren't told apart.", "search": "The learned potential PET-MAD began 18 scans and 40 guesses with the bonds half made, and refined the lowest, which it also tried at 24 other places. Another learned potential climbed from 32 copies of the lowest tops. DFT tried 3 of the lowest paths, and a lower one may exist. Moves between sites and conformers are taken to be faster than the step. One calculator jumped between all these structures, which is the likely cause of any warning on its trajectory's energy.", "known_errors": ["Against 15 barriers of small molecules on Ru, Rh, Ir and NiAl, derived from measurements (three are those of functionals that match molecular beams, one of them RPBE), the mean absolute error was 0.41 eV (46% of the mean size) in rev-vdW-DF2, 0.50 (55%) in r²SCAN+rVV10, 0.35 (39%) in optB88-vdW and 0.16 (18%) in RPBE. On average rev-vdW-DF2 put the 7 from the gas 0.56 eV (77%) too low, the 5 splittings on the surface 0.29 eV (31%) too low and the 3 recombinations 0.28 eV (22%) too high. In rev-vdW-DF2, 29 differences between them of over 0.2 eV (0.87 on average) were 58% off, and 86% had the right sign. So rev-vdW-DF2 missed our pass mark (0.2 eV and 25%, with differences under 50% off and 85% right in sign). RPBE met it. Trends between faces are barely tested. No measured case had a halogen, a precursor or a large ligand, or was on Mo or a silicide.", "In all 26 whole reactions that were checked against tabulated enthalpies (of metal halides, carbonyls and RuO₄), all four methods put the way from the gaseous precursor to the film too far uphill, by a mean 1.6 to 1.9 eV a molecule (47% to 57% of the mean size). Their spread doesn't show this error, and how it's shared among the steps is unknown.", "A random 162 steps were searched again on PET-MAD alone, about three times as hard and from another seed. In rev-vdW-DF2 its top was over 0.1 eV lower (about 14% of a typical barrier) in 24, and that much higher in 11. Only 10 of the lower ones were converged saddles that lead to the products, and those were at most 0.5 eV lower.", "As a test of the program alone, VASP made r²SCAN+rVV10 single points on the same structures for 1099 steps of smaller fragments without spin. Its barriers differed from our DFT code's by a mean 0.004 eV (0.6% of their mean size), and by at most 0.03."], "outcome": "In DFT a rough band between a minimum of the reactants and one of the products showed no saddle above both, so the top is the highest minimum on it.", "top_above_the_reactants_eV": {"rev-vdW-DF2": 0.24, "r²SCAN+rVV10": 0.28, "optB88-vdW": 0.24, "RPBE": 0.25, "range": "0.04 eV, 16% of their mean size (0.04 eV without RPBE)"}, "reaction_energy_eV": {"rev-vdW-DF2": -0.5, "r²SCAN+rVV10": -0.52, "optB88-vdW": -0.41, "RPBE": -0.47, "range": "0.11 eV, 23% of their mean size (0.11 eV without RPBE)", "signs": "agree"}, "rates": {"about": "By transition-state theory, at kT/h over the highest in free energy of the top and the two sides, with no tunnelling, diffusion or count of equivalent paths. Where two fragments meet, a constant is per site, and is to be multiplied by both coverages. The adsorbate's atoms vibrate harmonically on a rigid slab, with imaginary modes and those under 50 cm⁻¹ raised to that, which understates the entropy of what is loosely bound.", "°C": [200, 300, 400], "forward": {"rev-vdW-DF2_zero_point_change_to_the_top_eV": 0.0, "rev-vdW-DF2_prefactor_over_the_top_at_300_°C_per_s": "1.1e+13", "log10_rate_constant_per_s": {"rev-vdW-DF2": [10.3, 10.9, 11.3], "r²SCAN+rVV10": [9.9, 10.5, 11.0], "optB88-vdW": [10.4, 10.9, 11.3], "RPBE": [10.3, 10.8, 11.2], "range": [0.5, 0.4, 0.3], "range_without_RPBE": [0.5, 0.4, 0.3]}}, "backward": {"rev-vdW-DF2_zero_point_change_to_the_top_eV": 0.01, "rev-vdW-DF2_prefactor_over_the_top_at_300_°C_per_s": "2.1e+13", "log10_rate_constant_per_s": {"rev-vdW-DF2": [5.3, 6.7, 7.8], "r²SCAN+rVV10": [4.5, 6.1, 7.3], "optB88-vdW": [6.2, 7.5, 8.4], "RPBE": [5.5, 6.9, 7.9], "range": [1.7, 1.4, 1.1], "range_without_RPBE": [1.7, 1.4, 1.1]}}}, "in_rev-vdW-DF2": {"apart": {"Al(CH3)3F*": "Al to 1 Al; C to 1 Al; F to 1 Al", "Al(CH3)2F*": "Al to 2 Al and 1 Zr; C to 1 Al; F to 1 Al", "CH3*": "C to 1 Al"}, "along_the_path": {"before": {"eV_against_the_top_on_the_structures_mesh": 0.0, "parting_Al1–C6_Å": 2.29, "bonded": "C to 1 Al; F to 1 Al"}, "top": {"eV_against_the_top_on_the_structures_mesh": 0.0, "parting_Al1–C6_Å": 2.29, "bonded": "C to 1 Al; F to 1 Al"}, "after": {"eV_against_the_top_on_the_structures_mesh": -0.24, "parting_Al1–C6_Å": 3.23, "bonded": "Al to 2 Al; C to 1 Al; F to 1 Al"}}, "at_the_top": {"bonds_to_the_slab_Å": {"C6–Al(s)": [2.14], "F14–Al(s)": [1.86]}, "own_bonds_Å": {"Al1–C2": 1.96, "Al1–C6": 2.29, "Al1–C10": 1.96, "Al1–F14": 1.84}, "bader_charge_e": -0.98, "bader_charges_e": {"Al1": 2.33, "C2": -0.71, "C6": -0.89, "C10": -0.69, "F14": -0.98}, "work_function_eV": {"clean": 4.21, "with_it": 4.21}, "largest_move_of_a_slab_atom_Å": 0.26, "wavenumbers_cm-1": "18 58 73 77 82 94 128 161 168 178 202 234 271 294 357 468 534 553 585 618 644 694 697 699 1185 1191 1204 1380 1392 1397 1400 1408 1412 2871 2903 2913 2920 2983 2986 2987 3003 3019", "structure_Å": "Al1 0.00 0.00 2.68; C2 -1.38 -1.32 3.13; H3 -1.54 -2.08 2.35; H4 -1.15 -1.84 4.07; H5 -2.36 -0.82 3.28; C6 1.88 -1.24 2.32; H7 2.52 -2.09 2.01; H8 2.58 -0.51 2.75; H9 1.31 -1.73 3.13; C10 0.88 1.23 3.92; H11 0.14 1.91 4.38; H12 1.40 0.72 4.75; H13 1.62 1.87 3.42; F14 -0.85 1.23 1.61; Al(s) 1.57 -1.28 0.20; Al(s) -1.33 1.61 -0.15"}}, "notes": ["Another path has a saddle in rev-vdW-DF2, at +0.07 eV from this top."], "run_times": ["a search for a fragment's poses with the learned potential PET-MAD (98 atoms): 704 s on 16 vCPUs (AMD EPYC).", "a search for a step's saddles with the learned potential PET-MAD (98 atoms): 1,605 s on 16 vCPUs (Intel Xeon).", "rev-vdW-DF2 search for a saddle and its ends in our DFT code, with the learned potential PET-MAD choosing the steps, 2 runs (98 atoms): 120 to 1,996 s each on 16 vCPUs (AMD EPYC, Intel Xeon).", "rev-vdW-DF2 relaxation of a slab in our DFT code (84 atoms): 34 s on 16 vCPUs (Intel Xeon).", "rev-vdW-DF2 single point on a slab in our DFT code, with a search for lower electronic states, 3 runs (84 to 98 atoms): 20 to 481 s each on 16 vCPUs (AMD EPYC, Intel Xeon).", "r²SCAN+rVV10 single point on a slab in our DFT code, with a search for lower electronic states, 2 runs (84 to 98 atoms): 112 to 164 s each on 16 vCPUs (AMD EPYC).", "optB88-vdW single point on a slab in our DFT code, with a search for lower electronic states, 2 runs (84 to 98 atoms): 71 to 179 s each on 16 vCPUs (AMD EPYC, Intel Xeon).", "RPBE single point on a slab in our DFT code, with a search for lower electronic states, 2 runs (84 to 98 atoms): 30 to 34 s each on 16 vCPUs (AMD EPYC).", "searches for saddles and their ends with a learned potential, and not DFT (98 atoms): 27 s on one shared H100.", "rev-vdW-DF2 force constants of an adsorbate by finite differences in our DFT code, 3 runs (98 atoms): 599 to 1,247 s each on 16 vCPUs (Intel Xeon)."]}